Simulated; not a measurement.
{"step": "CNH* → NH* + C*", "face": "θ-CuAl₂(101)", "about": "Part of a network of reactions for the thermal atomic layer deposition of CuAl2 on itself. The slab was cut from the crystal at rev-vdW-DF2's lattice (a = 6.044, c = 4.870 Å), and is 6.3 Å thick, with its lowest 42% of atoms held and Al and Cu outermost. In rev-vdW-DF2 its surface energy is 20% above that of the lowest face that was tried, (001), at chemical potentials midway between those of the film's equilibria with its two neighbouring solids. In rev-vdW-DF2's tests of this slab with Cl, CO and an adatom, a finer k-mesh than the energies' moved an energy of adsorption by up to 0.03 eV (2.5%), a wider cell (where the site was the same) by 0.01 eV (1.1%), and more held layers by 0.11 eV (10.4%), where the percentages are of those energies' mean size. By rev-vdW-DF2's static energies this ending would take up more Al even at the film's Al-poor limit, so a lone fragment here binds to a face that would probably be partly covered. The film is taken to be this form of the crystal, though it may grow in another, or be amorphous.", "method": "Plane-wave PAW DFT in our DFT code. rev-vdW-DF2 made the structures and vibrations, from starts that learned potentials proposed, and r²SCAN+rVV10, optB88-vdW and RPBE are single points on those structures. optB88-vdW is close kin to rev-vdW-DF2, so their agreement shows little, and RPBE has no dispersion, so it binds large fragments too weakly. A star marks what is adsorbed. Each fragment is alone in its cell on a clean face, where a film that grows is crowded and rough. Energies are electronic, with no zero-point energy unless they say so. The slab is Al48Cu24, with its lowest 30 atoms held, in a cell of 1.41 nm² by 22.5 Å, with a dipole correction. Its k-mesh is 2×2 shifted for structures and 3×3 shifted for energies, which are extrapolated from a Gaussian smearing of 0.2 eV. Each energy had a search for lower electronic states. rev-vdW-DF2's also tested for a magnet, and the other methods have spin only where it found one. Wavenumbers are with the slab held still, so by the reduced mass the stretch of a bond to one of its atoms is too low, by up to about half where that atom is much the lighter. Reactants and products are each at their lowest found, and apart, from runs that aren't among those timed here. Atoms count as bonded within 1.22 times the sum of their covalent radii plus 0.1 Å, and hollows of different stacking aren't told apart.", "search": "The learned potential PET-MAD began 18 scans and 40 guesses with the bonds half made, and refined the lowest, which it also tried at 24 other places. Another learned potential climbed from 32 copies of the lowest tops. DFT tried 2 of the lowest paths, and a lower one may exist. Moves between sites and conformers are taken to be faster than the step. One calculator jumped between all these structures, which is the likely cause of any warning on its trajectory's energy.", "known_errors": ["Against 15 barriers of small molecules on Ru, Rh, Ir and NiAl, derived from measurements (three are those of functionals that match molecular beams, one of them RPBE), the mean absolute error was 0.41 eV (46% of the mean size) in rev-vdW-DF2, 0.50 (55%) in r²SCAN+rVV10, 0.35 (39%) in optB88-vdW and 0.16 (18%) in RPBE. On average rev-vdW-DF2 put the 7 from the gas 0.56 eV (77%) too low, the 5 splittings on the surface 0.29 eV (31%) too low and the 3 recombinations 0.28 eV (22%) too high. In rev-vdW-DF2, 29 differences between them of over 0.2 eV (0.87 on average) were 58% off, and 86% had the right sign. So rev-vdW-DF2 missed our pass mark (0.2 eV and 25%, with differences under 50% off and 85% right in sign). RPBE met it. Trends between faces are barely tested. No measured case had a halogen, a precursor or a large ligand, or was on Mo or a silicide.", "A random 162 steps were searched again on PET-MAD alone, about three times as hard and from another seed. In rev-vdW-DF2 its top was over 0.1 eV lower (about 14% of a typical barrier) in 24, and that much higher in 11. Only 10 of the lower ones were converged saddles that lead to the products, and those were at most 0.5 eV lower.", "As a test of the program alone, VASP made r²SCAN+rVV10 single points on the same structures for 1099 steps of smaller fragments without spin. Its barriers differed from our DFT code's by a mean 0.004 eV (0.6% of their mean size), and by at most 0.03."], "outcome": "The top is a saddle that was converged on DFT's forces, with a negative curvature along its mode. DFT relaxations from its two sides gave the structures before and after it. Those could stop at 0.05 eV/Å, so either may be a shelf and no true minimum.", "top_above_the_reactants_eV": {"rev-vdW-DF2": 0.95, "r²SCAN+rVV10": 0.82, "optB88-vdW": 0.91, "RPBE": 0.92, "range": "0.13 eV, 14% of their mean size (0.13 eV without RPBE)"}, "reaction_energy_eV": {"rev-vdW-DF2": -0.63, "r²SCAN+rVV10": -0.72, "optB88-vdW": -0.73, "RPBE": -0.71, "range": "0.10 eV, 14% of their mean size (0.10 eV without RPBE)", "signs": "agree"}, "rates": {"about": "By transition-state theory, at kT/h over the highest in free energy of the top and the two sides, with no tunnelling, diffusion or count of equivalent paths. Where two fragments meet, a constant is per site, and is to be multiplied by both coverages. The adsorbate's atoms vibrate harmonically on a rigid slab, with imaginary modes and those under 50 cm⁻¹ raised to that, which understates the entropy of what is loosely bound.", "°C": [200, 300, 400], "forward": {"rev-vdW-DF2_zero_point_change_to_the_top_eV": -0.05, "rev-vdW-DF2_prefactor_over_the_top_at_300_°C_per_s": "7.9e+12", "log10_rate_constant_per_s": {"rev-vdW-DF2": [3.3, 5.0, 6.2], "r²SCAN+rVV10": [4.7, 6.2, 7.2], "optB88-vdW": [3.7, 5.4, 6.5], "RPBE": [3.7, 5.3, 6.5], "range": [1.4, 1.2, 1.0], "range_without_RPBE": [1.4, 1.2, 1.0]}}, "backward": {"rev-vdW-DF2_zero_point_change_to_the_top_eV": -0.03, "rev-vdW-DF2_prefactor_over_the_top_at_300_°C_per_s": "7.9e+12", "log10_rate_constant_per_s": {"rev-vdW-DF2": [-3.7, -0.8, 1.3], "r²SCAN+rVV10": [-3.2, -0.4, 1.6], "optB88-vdW": [-4.3, -1.3, 0.9], "RPBE": [-4.1, -1.1, 1.0], "range": [1.1, 0.9, 0.7], "range_without_RPBE": [1.1, 0.9, 0.7]}}}, "in_rev-vdW-DF2": {"apart": {"CNH*": "C to 3 Al; N to 1 Al and 1 Cu", "C*": "C to 4 Al and 1 Cu", "NH*": "N to 2 Al and 1 Cu"}, "along_the_path": {"before": {"eV_against_the_top_on_the_structures_mesh": -0.9, "parting_C1–N2_Å": 1.44, "bonded": "C to 3 Al and 1 Cu; N to 2 Al"}, "top": {"eV_against_the_top_on_the_structures_mesh": 0.0, "parting_C1–N2_Å": 2.12, "bonded": "C to 3 Al and 1 Cu; N to 2 Al"}, "after": {"eV_against_the_top_on_the_structures_mesh": -1.39, "parting_C1–N2_Å": 3.3, "bonded": "C to 4 Al and 1 Cu; N to 2 Al and 1 Cu"}}, "at_the_top": {"bonds_to_the_slab_Å": {"C1–Al(s)": [1.96, 2.01, 2.06], "C1–Cu(s)": [2.04], "N2–Al(s)": [1.9, 1.93]}, "own_bonds_Å": {"N2–H3": 1.03}, "bader_charge_e": -3.11, "bader_charges_e": {"C1": -1.9, "N2": -1.58, "H3": 0.36}, "work_function_eV": {"clean": 4.6, "with_it": 4.4}, "d_band_centre_of_the_bonded_atoms_when_clean_eV": -3.3, "largest_move_of_a_slab_atom_Å": 0.41, "wavenumbers_cm-1": "345i 313 420 461 496 596 686 883 3352", "structure_Å": "C1 0.00 0.00 -0.23; N2 -1.82 -0.62 0.65; H3 -1.73 -0.47 1.66; Al(s) 0.09 -0.74 -2.04; Al(s) -1.81 0.94 -0.50; Cu(s) 1.90 -0.73 -0.23; Al(s) 0.85 1.80 0.00; Al(s) -2.17 -2.36 -0.02"}}, "notes_on_the_results": {"doubts": ["C* moves an atom of the slab by 0.9 Å, so it doesn't simply lie on the face as that was cut."]}, "run_times": ["a search for a fragment's poses with the learned potential PET-MAD (75 atoms): 297 s on 16 vCPUs (Intel Xeon).", "a search for a step's saddles with the learned potential PET-MAD (75 atoms): 1,364 s on 16 vCPUs (AMD EPYC).", "rev-vdW-DF2 search for a saddle and its ends in our DFT code, with the learned potential PET-MAD choosing the steps (75 atoms): 1,160 s on 16 vCPUs (Intel Xeon).", "rev-vdW-DF2 relaxation of a slab in our DFT code (72 atoms): 53 s on 16 vCPUs (Intel Xeon).", "rev-vdW-DF2 single point on a slab in our DFT code, with a search for lower electronic states, 3 runs (72 to 75 atoms): 18 to 574 s each on 16 vCPUs (AMD EPYC, Intel Xeon).", "r²SCAN+rVV10 single point on a slab in our DFT code, with a search for lower electronic states, 2 runs (72 to 75 atoms): 152 to 251 s each on 16 vCPUs (Intel Xeon).", "optB88-vdW single point on a slab in our DFT code, with a search for lower electronic states, 2 runs (72 to 75 atoms): 28 to 50 s each on 16 vCPUs (AMD EPYC).", "RPBE single point on a slab in our DFT code, with a search for lower electronic states, 2 runs (72 to 75 atoms): 21 to 77 s each on 16 vCPUs (AMD EPYC, Intel Xeon).", "searches for saddles and their ends with a learned potential, and not DFT (75 atoms): 34 s on one shared H100.", "rev-vdW-DF2 force constants of an adsorbate by finite differences in our DFT code (75 atoms): 328 s on 16 vCPUs (Intel Xeon)."]}